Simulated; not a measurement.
{"formula": "AlSb2Te2BrCl4", "space_group": "C2/c", "property": "one free layer's structure and bands, and the energy to peel it off the crystal", "method": {"name": "r²SCAN+rVV10, with HSE06 for the gap that is marked so", "program": "dft", "known_error": "In our tests its exfoliation energies lay within the wide scatter of measurements for three crystals and 35% under the one measurement for a fourth, the gaps of 11 monolayers were on average a fifth narrower than tunnelling spectra give on a substrate (which itself narrows them), and the ionisation energies of three dichalcogenides were within 0.15 eV of the usual values on a substrate, so that with the narrow gaps their affinities came out 0.4 to 0.6 eV too large, while wide-gap BN's ionisation energy was 1.5 eV too small. Those tests were all without HSE06."}, "notes": ["The layer's other figures leave out spin–orbit coupling.", "The shortest contact between the crystal's layers is Br–Cl.", "The layer was relaxed with about 14 Å of vacuum between its images, keeping its symmetry, and wasn't tested for distortions or unstable vibrations. Its cell is converged to about 0.3% by its stress, with any steps made between relaxations in fixed cells.", "The space group and the ground state are the bulk crystal's, as are the sizes of the errors in the later notes, though their warnings about the method hold for the layer too.", "The remaining notes are on the crystal's structure and ground state.", "With spin–orbit coupling a gap in r²SCAN+rVV10 is usually too narrow, so it needn't be nearer the real one than the gap without."], "caution": "Some of these results are doubtful; see the notes after them.", "values": {"exfoliation_energy_meV_per_Å2": 28.5, "exfoliation_energy_meV_per_atom": 79, "layer_band_gap_eV": 0.87, "layer_gap_is_direct": true, "layer_valence_top_at": "Γ", "layer_conduction_bottom_at": "Γ", "layer_band_gap_hse06_eV": 1.21, "layer_band_gap_with_spin_orbit_eV": 0.7, "layer_ionisation_energy_eV": 7.46, "layer_electron_affinity_eV": 6.59, "layer_magnetic_order": "none", "layer_thickness_between_outermost_nuclei_Å": 13.81, "layer_strain_when_freed_percent": {"least": -1.0, "greatest": 0.8}, "layer_spacing_in_the_crystal_Å": 10.47, "shortest_contact_between_layers_Å": 3.51}, "structure": {"free_layer": {"layer_group_in_its_standard_setting": "p2/b11", "cell": {"a": 8.246, "b": 13.358, "gamma": 90.0}, "columns": ["element", "x", "y", "height_Å"], "atoms": [["Al", 0.1307, 0.1244, -4.885], ["Al", 0.8693, 0.6244, -4.885], ["Al", 0.1307, 0.3756, 4.885], ["Al", 0.8693, 0.8756, 4.885], ["Sb", 0.1202, 0.5906, -1.409], ["Sb", 0.8798, 0.0906, -1.409], ["Sb", 0.3708, 0.0925, -1.294], ["Sb", 0.6292, 0.5925, -1.294], ["Sb", 0.3708, 0.4075, 1.294], ["Sb", 0.6292, 0.9075, 1.294], ["Sb", 0.1202, 0.9093, 1.409], ["Sb", 0.8798, 0.4094, 1.409], ["Te", 0.3767, 0.4415, -1.591], ["Te", 0.6233, 0.9415, -1.591], ["Te", 0.1267, 0.9379, -1.473], ["Te", 0.8733, 0.4379, -1.473], ["Te", 0.1267, 0.5621, 1.473], ["Te", 0.8733, 0.0621, 1.473], ["Te", 0.3767, 0.0585, 1.591], ["Te", 0.6233, 0.5585, 1.591], ["Br", 0.1234, 0.25, 0.0], ["Br", 0.374, 0.75, 0.0], ["Br", 0.626, 0.25, 0.0], ["Br", 0.8766, 0.75, 0.0], ["Cl", 0.1369, 0.1606, -6.905], ["Cl", 0.8631, 0.6606, -6.905], ["Cl", 0.0813, 0.5341, -4.36], ["Cl", 0.9187, 0.0341, -4.36], ["Cl", 0.3474, 0.0409, -4.267], ["Cl", 0.6526, 0.5409, -4.267], ["Cl", 0.1229, 0.2482, -3.506], ["Cl", 0.8771, 0.7482, -3.506], ["Cl", 0.1229, 0.2518, 3.506], ["Cl", 0.8771, 0.7518, 3.506], ["Cl", 0.3474, 0.4591, 4.267], ["Cl", 0.6526, 0.9591, 4.267], ["Cl", 0.0813, 0.9659, 4.36], ["Cl", 0.9187, 0.4659, 4.36], ["Cl", 0.1369, 0.3394, 6.905], ["Cl", 0.8631, 0.8394, 6.905]], "relaxed_in": "r²SCAN+rVV10"}, "bulk_crystal": {"cell": {"a": 21.195, "b": 8.326, "c": 13.257, "beta": 98.77}, "sites": [["Al", "8f", 0.232, 0.1246, 0.1726], ["Sb", "8f", 0.0602, 0.3725, 0.1095], ["Sb", "8f", 0.0649, 0.1222, 0.6089], ["Te", "8f", 0.0714, 0.1266, 0.957], ["Te", "8f", 0.0768, 0.3764, 0.462], ["Br", "4e", 0, 0.1249, 0.25], ["Br", "4e", 0, 0.6248, 0.25], ["Cl", "8f", 0.1675, 0.3698, 0.7759], ["Cl", "8f", 0.1714, 0.1178, 0.2872], ["Cl", "8f", 0.2051, 0.3417, 0.0863], ["Cl", "8f", 0.211, 0.0861, 0.5784]], "relaxed_in": "r²SCAN+rVV10", "starting_structure": "a measured one from the Crystallography Open Database"}}, "ground_state": {"method": "r²SCAN+rVV10", "program": "dft", "energy_above_hull_meV_per_atom": 0, "magnetic_order": "none"}, "notes_on_the_results": {"notes": ["The crystal's layers may have a better stacking, from which peeling would take more, but the search for it didn't settle.", "Where the edges lie is less sure than the gap, since other valleys may come close.", "In HSE06, by the DFT code, at the same positions and without spin–orbit coupling, the layer's gap is 1.21 eV, direct or nearly so. The crystal's gap in HSE06 is 1.16 eV.", "In the DFT code's r²SCAN+rVV10, the layer's gap is 0.70 eV with spin–orbit coupling and 0.87 eV without. The edges weren't searched for, so the gap with it may be narrower.", "The remaining notes are on the crystal's structure and ground state.", "The ground state's band edges weren't searched for again with spin–orbit coupling, so its gap with that may be too wide.", "At its size, the gap in r²SCAN+rVV10 is typically 20 to 40% too narrow, by our tests, and can be under half the real one."]}, "run_times": {"this_property": ["r²SCAN+rVV10 single point, 18 runs (40 atoms): from 20 s to 47 s (both of those: 48 k-points) on 16 vCPUs (AMD EPYC), summing to 8.2 min.", "r²SCAN+rVV10 relaxation in a fixed cell, 4 runs (40 atoms, 12 k-points, cell with vacuum): from 56 s (6 steps) to 68 s (8 steps) on 16 vCPUs (AMD EPYC), summing to 4.0 min.", "r²SCAN+rVV10 single point with band energies, 4 runs (40 atoms, cell with vacuum): from 48 s (8 k-points, bands at 10 k-points) to 2.2 min (8 k-points, bands at 34 k-points) on 16 vCPUs (AMD EPYC), summing to 5.8 min.", "HSE06 single point with band energies, 2 runs (40 atoms): 53 s (6 k-points, bands at 5 k-points) and 1.8 min (4 k-points, bands at 2 k-points, cell with vacuum) on 32 vCPUs (AMD EPYC).", "r²SCAN+rVV10+SOC single point with band energies (40 atoms, 6 k-points, bands at 10 k-points, cell with vacuum): 2.0 min on 16 vCPUs (AMD EPYC).", "Together these used 6.8 vCPU-hours."]}}